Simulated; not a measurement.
{"formula": "Ba3As2S8", "space_group": "R-3m", "property": "Bader charges", "method": {"name": "r²SCAN+rVV10, with Bader's analysis of the density", "program": "our DFT code", "known_error": "In our tests on over 100 crystals, our DFT code's and VASP's mean charges of an element differed by 0.01 e in the median, and by about 0.3 e at most, in perchlorates, where our DFT code's match a calculation with all the electrons."}, "notes": ["A Bader charge is not an oxidation state: in a salt it's usually smaller, and in an alloy it also counts how the atoms share the space.", "Our own script averages the atoms' charges, and gives any maximum of the density on a bond between two like atoms of a non-metal or metalloid to those atoms.", "The remaining notes are on the crystal's structure and ground state.", "The gap in r²SCAN+rVV10 is typically 20 to 30% too narrow, by our tests."], "structure": {"cell": {"a": 6.718, "c": 26.252}, "sites": [["Ba", "3a", 0, 0, 0], ["Ba", "6c", 0, 0, 0.2119], ["As", "6c", 0, 0, 0.4095], ["S", "6c", 0, 0, 0.3278], ["S", "18h", 0.1578, 0.8422, 0.1028]], "relaxed_in": "r²SCAN+rVV10", "starting_structure": "a calculated one from the Open Quantum Materials Database"}, "values": {"mean_charges_e": {"Ba": 1.55, "As": 1.26, "S": -0.9}, "mean_basin_volumes_Å3": {"Ba": 26.9, "As": 13.7, "S": 29.2}}, "ground_state": {"method": "r²SCAN+rVV10", "program": "our DFT code", "energy_above_hull_meV_per_atom": 42, "magnetic_order": "none"}, "notes_on_the_results": {"notes": ["The remaining notes are on the crystal's structure and ground state.", "The crystal lies 42 meV per atom above another structure of this formula, one built by analogy with a form of Ba₃P₂S₈, in space group P2_1/c."]}, "run_times": {"this_property": ["Our DFT code, r²SCAN+rVV10 single point with Bader charges (13 atoms, 196 k-points): 23 s on 4 vCPUs (AMD EPYC)."]}}